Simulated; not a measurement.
{"formula": "NaLi2TiBr6", "space_group": "P1", "property": "effective masses", "method": {"name": "r²SCAN+U+rVV10 without spin–orbit coupling or phonons, as the bare bands' conductivity masses, averaged over each edge's carriers at 300 K", "program": "The DFT code and BoltzTraP2 26.3.1"}, "notes": ["A carrier's mass is the harmonic mean over directions.", "The distance to the next band is the least at one k-point, among the states within 0.1 eV of the edge.", "A density-of-states mass is that of one band with both spins which would hold as many carriers.", "The moments are held in their order, which a real crystal may have lost at 300 K. Another order, even of nearly the same energy, can halve or double a heavy mass.", "These masses can depend strongly on the U, and with the same U two codes differed by a quarter in one of our tests. Real carriers in such a crystal may hop as small polarons, which are left out.", "Coordinates of k are in the reciprocal axes of the conventional cell.", "The remaining notes are on the crystal's structure and ground state.", "In our tests on five chlorides and bromides, the gap in r²SCAN with a U was up to 1.5 eV too narrow.", "r²SCAN+U+rVV10 can choose the wrong magnetic order, or give one to a crystal that really has none.", "A U can give moments to a compound with one d electron that really has none, as it does the metal SrVO₃, and VO₂, whose ions really pair.", "With a U, an order of the d orbitals can distort a crystal far more than it really does."], "caution": "Some of these results are doubtful; see the notes after them.", "values": {"electron_mass_mₑ": 8.9, "electron_masses_by_direction_mₑ": {"at 4° from [110]": 5.2, "at 9° from [1−10]": 9.2, "at 10° from the normal to the ab plane": 29}, "electron_density_of_states_mass_mₑ": 5.0, "effective_density_of_conduction_states_at_300_K_per_cm3": 2.8e+20, "conduction_bottom_at": "zone-boundary point k = (0.5, −0.5, 0)", "distance_to_the_next_conduction_band_of_its_spin_eV": 0.03, "distance_to_the_conduction_bottom_of_the_other_spin_eV": 0.68, "hole_mass_mₑ": 4.9, "hole_masses_by_direction_mₑ": {"at 7° from [110]": 3.2, "at 23° from [1−11]": 4.5, "at 18° from [011]": 14}, "hole_density_of_states_mass_mₑ": 3.6, "effective_density_of_valence_states_at_300_K_per_cm3": 1.7e+20, "valence_top_at": "zone-boundary point k = (0.5, −0.5, 0)", "distance_to_the_next_valence_band_of_its_spin_eV": 0.93, "distance_to_the_valence_top_of_the_other_spin_eV": 1.0}, "structure": {"cell": {"a": 6.75, "b": 6.764, "c": 7.385, "alpha": 90.24, "beta": 117.11, "gamma": 119.59}, "sites": [["Na", "1a", 0, 0, 0], ["Li", "1a", 0.6059, 0.3013, 0.9105], ["Li", "1a", 0.6259, 0.8168, 0.4377], ["Ti", "1a", 0.9842, 0.4923, 0.4726], ["Br", "1a", 0.1258, 0.2427, 0.6976], ["Br", "1a", 0.1307, 0.4326, 0.2195], ["Br", "1a", 0.4598, 0.8889, 0.6972], ["Br", "1a", 0.5214, 0.0933, 0.2178], ["Br", "1a", 0.7908, 0.6993, 0.2188], ["Br", "1a", 0.8144, 0.5726, 0.6988]], "relaxed_in": "r²SCAN+U+rVV10 (U = 1.4 eV on Ti)", "starting_structure": "a calculated one from the Alexandria database"}, "ground_state": {"method": "r²SCAN+U+rVV10", "program": "dft", "energy_above_hull_meV_per_atom": 25, "magnetic_order": "ferromagnetic", "kind_of_order_is_decided_in_this_method": false}, "notes_on_the_results": {"notes": ["The remaining notes are on the crystal's structure and ground state.", "The crystal's structure is within 0.1 Å of space group R3.", "The crystal's relaxation began in space group R3 with 10 atoms in the primitive cell, and didn't keep that symmetry.", "The magnetic order is undecided, since the lowest states are too close to rank with confidence.", "The gap depends on the order: in r²SCAN+U+rVV10 and on the same k-points, another state, with opposed spins and no net moment, has a gap that is 0.15 eV wider."], "on_the_method": {"known_error": "We have no test on magnets or on bands as narrow as its electrons' and holes', whose masses depend strongly on the functional and the U, and whose real carriers often hop as small polarons."}}, "run_times": {"this_property": ["r²SCAN+U+rVV10 single point with band energies, 5 runs (10 atoms, 180 k-points, spin-polarised): from 15 s (bands at 112 k-points) to 53 s (bands at 320 k-points) on 16 vCPUs, summing to 2.3 min.", "BoltzTraP2, band interpolation and Boltzmann transport (10 atoms, 3 bands, 378 irreducible k-points): 4 s on 4 vCPUs (AMD EPYC).", "Together these used 37 vCPU-minutes."]}}